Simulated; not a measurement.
{"formula": "LaAg2Sb2", "space_group": "Cmcm", "property": "Bader charges", "method": {"name": "r²SCAN+rVV10, with Bader's analysis of the density", "program": "our DFT code", "known_error": "In our tests on over 100 crystals, our DFT code's and VASP's mean charges of an element differed by 0.01 e in the median, and by about 0.3 e at most, in perchlorates, where our DFT code's match a calculation with all the electrons."}, "notes": ["Sites are numbered by element in the order of the structure's list, and are given only where an element's atoms differ by 0.05 e or more.", "A Bader charge is not an oxidation state: in a salt it's usually smaller, and in an alloy it also counts how the atoms share the space.", "Our own script averages the atoms' charges, and gives any maximum of the density on a bond between two like atoms of a non-metal or metalloid to those atoms.", "Electrons between the atoms, as in an electride, count as an atom's unless the density has a maximum there.", "The values leave out spin–orbit coupling."], "structure": {"cell": {"a": 4.439, "b": 25.061, "c": 4.412}, "sites": [["La", "4c", 0, 0.1485, 0.25], ["Ag", "4c", 0, 0.5358, 0.25], ["Ag", "4c", 0, 0.9636, 0.25], ["Sb", "4c", 0, 0.3924, 0.25], ["Sb", "4c", 0, 0.7502, 0.25]], "relaxed_in": "r²SCAN+rVV10", "starting_structure": "a calculated one from the Alexandria database"}, "values": {"mean_charges_e": {"La": 1.5, "Ag": -0.1, "Sb": -0.65}, "charges_of_unlike_sites_e": {"Sb1": -0.71, "Sb2": -0.59}, "mean_basin_volumes_Å3": {"La": 22.8, "Ag": 19.1, "Sb": 30.9}}, "ground_state": {"method": "r²SCAN+rVV10", "program": "our DFT code", "energy_above_hull_meV_per_atom": 39, "magnetic_order": "none"}, "run_times": {"this_property": ["Our DFT code, r²SCAN+rVV10 single point with Bader charges (10 atoms, 384 k-points): 17 s on 16 vCPUs (AMD EPYC)."]}}